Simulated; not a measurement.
{"formula": "PdCu7Zn4", "space_group": "P-1", "property": "relaxed structure and formation energy", "method": {"name": "r²SCAN", "program": "dft", "known_error": "On alloys and other crystals with few anions or none in our tests, it missed measured formation enthalpies by 0.05 eV per atom and volumes by 1.5% on average. Its competing phases and elements may have used any of our builds. Put on one zero, their energies agreed within 0.13 meV per atom in nine of ten, but about one magnetic run in fifty ended in another state."}, "notes": ["A learned potential took the relaxation's first steps, and DFT finished it. No distortion of lower symmetry was looked for, except any that an order of spins or orbitals brings, so the crystal may be unstable against one.", "The hull is built from a list of measured and predicted phases of these elements, in the same method. Most of those were relaxed by a learned potential and then loosely by DFT, which in a few left the potential's cell as it was.", "In our tests the cohesive energies of 22 transition metals missed by 0.4 eV per atom on average, and a compound carries its elements' errors in proportion.", "The states at the Fermi level are averaged over about 0.1 eV.", "A label such as Cu1 counts that element's sites, in the structure's order.", "The formation energy is relative to fcc Pd (ferromagnetic in r²SCAN, unlike the real metal; the moments lower that metal by about 10 meV per Pd atom), fcc Cu and hcp Zn.", "Our list of phases has no other structure of this formula, so none was compared."], "structure": {"cell": {"a": 4.514, "b": 5.204, "c": 6.875, "alpha": 67.66, "beta": 89.66, "gamma": 89.99}, "sites": [["Pd", "1a", 0, 0, 0], ["Cu", "1c", 0, 0.5, 0], ["Cu", "2i", 0.1682, 0.5747, 0.337], ["Cu", "2i", 0.3294, 0.67, 0.669], ["Cu", "2i", 0.4961, 0.7392, 0.0009], ["Zn", "2i", 0.1704, 0.0897, 0.3286], ["Zn", "2i", 0.3397, 0.1797, 0.6703]], "relaxed_in": "r²SCAN", "before_relaxation": {"source": "a calculated one from the Alexandria database", "space_group": "P-1", "cell": {"a": 4.631, "b": 5.244, "c": 6.905, "alpha": 68.85, "beta": 88.34, "gamma": 88.72}, "sites": [["Pd", "1a", 0, 0, 0], ["Cu", "1c", 0, 0.5, 0], ["Cu", "2i", 0.1681, 0.5764, 0.3371], ["Cu", "2i", 0.3292, 0.6721, 0.6696], ["Cu", "2i", 0.4971, 0.7397, 0.0019], ["Zn", "2i", 0.1717, 0.091, 0.3276], ["Zn", "2i", 0.3393, 0.1814, 0.6703]]}}, "values": {"formation_energy_eV_per_atom": -0.117, "energy_above_hull_meV_per_atom": 51, "cohesive_energy_eV_per_atom": 3.22, "band_gap_eV": 0.0, "states_at_fermi_level_per_eV_per_atom": 0.27, "unenhanced_sommerfeld_coefficient_mJ_per_K2_per_mol_of_atoms": 0.65, "density_g_per_cm3": 9.03, "volume_Å3_per_atom": 12.45, "magnetic_order": "none", "dimensions_of_bonding": 3, "is_polar": false, "nearest_neighbours_Å": {"Cu–Cu": 2.5, "Cu–Zn": 2.55, "Pd–Zn": 2.59}, "neighbours": {"Pd": "4 Zn (2 at 2.59 and 2 at 2.60 Å) and 8 Cu at 2.60 to 2.65 Å [cuboctahedron]", "Cu1": "8 Cu at 2.56 to 2.61 Å, 2 Zn at 2.57 Å and 2 Pd at 2.60 Å [cuboctahedron]", "Cu2": "5 Zn (3 at 2.55, 1 at 2.62 and 1 at 2.66 Å), 6 Cu at 2.56 to 2.62 Å and 1 Pd at 2.64 Å [cuboctahedron]", "Cu3": "6 Zn at 2.55 to 2.66 Å and 6 Cu at 2.56 to 2.62 Å [cuboctahedron]", "Cu4": "7 Cu at 2.50 to 2.71 Å, 3 Zn (2 at 2.57 and 1 at 2.64 Å) and 2 Pd at 2.62 and 2.65 Å [cuboctahedron]", "Zn1": "7 Cu at 2.55 to 2.66 Å, 1 Pd at 2.60 Å and 4 Zn at 2.62 to 2.69 Å [cuboctahedron]", "Zn2": "8 Cu at 2.55 to 2.66 Å, 1 Pd at 2.59 Å and 3 Zn (1 at 2.62, 1 at 2.68 and 1 at 2.69 Å) [cuboctahedron]"}, "lowest_mixture_of_other_formulas": [{"formula": "Cu3Zn", "space_group": "Pm-3m", "share_of_atoms": 0.719, "formation_energy_eV_per_atom": -0.076, "structure_is_by_analogy": true}, {"formula": "PdZn", "space_group": "P4/mmm", "share_of_atoms": 0.167, "formation_energy_eV_per_atom": -0.596, "structure_is_from": "the Materials Project"}, {"formula": "Cu5Zn8", "space_group": "I-43m", "share_of_atoms": 0.114, "formation_energy_eV_per_atom": -0.126, "structure_is_from": "the Materials Project"}], "energy_above_that_mixture_meV_per_atom": 51}, "notes_on_the_results": {"notes": ["No lower state came from starting with parallel spins."]}, "run_times": {"relaxation_and_ground_state": ["The learned potential PET-MAD, first guess at the structure, which DFT may not use (12 atoms): 13 s on 4 vCPUs (Intel Xeon).", "r²SCAN single point (12 atoms, 72 k-points, spin-polarised): 27 s on 4 vCPUs (Intel Xeon).", "r²SCAN single point, 4 runs (12 atoms): from 9 s (240 k-points, light settings) to 51 s (630 k-points) on 16 vCPUs, summing to 90 s.", "r²SCAN relaxation, 2 runs (12 atoms, 5 steps): 26 s (240 k-points) and 79 s (630 k-points) on 16 vCPUs (Intel Xeon).", "r²SCAN single point with band energies (12 atoms, 288 k-points, bands at 734 k-points): 40 s on 16 vCPUs (Intel Xeon).", "Together these used 65 vCPU-minutes."]}}